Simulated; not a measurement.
{"formula": "Sc2PdSi3", "space_group": "Fmmm", "property": "orbital make-up of the electronic states", "method": {"name": "r²SCAN, with Löwdin's projections of the states", "program": "our DFT code", "known_error": "In our tests on 61 crystals, our DFT code and VASP agreed within 0.05 eV on a centre and 1 point on a share nine times in ten, but another choice of orbitals often changes a share by 10 to 60% of itself, and typically moves a centre by 0.1 eV, or by 0.3 for an early metal's d and 0.7 for a metal's p."}, "notes": ["Our DFT code projects the states on free atoms' orbitals, made orthogonal by Löwdin's method, and our own script averages over energy, so counts and shares are approximate.", "A shell's centre is the mean energy of the middle 80% of its filled states, over all its element's atoms, and its marks are the means around their 10% and 90% points. Its count includes its share of the bonds, so a formally empty shell has one too.", "Energies are from the Fermi level, and states are counted down to −12 eV, or −17 for Sc 3d and Si 3p. A shell may have gaps between its marks, so its centre is a mean and needn't be a level. Weight in a distant band can pull a mark far out, and the centre too.", "Densities of states are of both spins, and are converged to about 5%, except beside narrow peaks and in dips. Those at the Fermi level are averaged over about 0.1 eV, so beside a steep edge they take in its tail.", "The rest of the states lies in shells that aren't named, such as most elements' outer s, or in no orbital, as between the atoms. Most metals' empty p shells aren't projected on, so their neighbours' counts and shares take in part of that weight.", "The d shell of Sc is wide enough to take in part of the neighbours' states, so its weight in the filled states and at the Fermi level can be too high."], "structure": {"cell": {"a": 7.509, "b": 7.97, "c": 13.823}, "sites": [["Sc", "8f", 0.25, 0.25, 0.25], ["Sc", "8g", 0.2439, 0, 0], ["Pd", "8i", 0, 0, 0.3326], ["Si", "8i", 0, 0, 0.1652], ["Si", "16m", 0, 0.2503, 0.0829]], "relaxed_in": "r²SCAN", "starting_structure": "a calculated one from the Alexandria database"}, "values": {"filled_shells": {"Sc 3d": {"electrons_per_atom": 1.9, "centre_eV": -2.22, "lower_mark_eV": -6.6, "upper_mark_eV": -0.2}, "Pd 4d": {"electrons_per_atom": 9.3, "centre_eV": -4.32, "lower_mark_eV": -5.9, "upper_mark_eV": -2.5}, "Si 3p": {"electrons_per_atom": 3.1, "centre_eV": -3.89, "lower_mark_eV": -7.9, "upper_mark_eV": -1.2}}, "states_at_the_fermi_level_per_eV_per_atom": 0.45, "mean_states_per_eV_per_atom_in_ranges_from_the_fermi_level": {"−1.5 to 0 eV": 0.39, "−0.3 to 0 eV": 0.46, "0 to 0.3 eV": 0.4, "0 to 1.5 eV": 0.42}, "shares_at_the_fermi_level_percent": {"Sc 3d": 63, "Si 3p": 17, "Pd 4d": 6, "the rest": 13}, "states_at_the_fermi_level_per_eV_per_atom_of_its_element": {"Sc 3d": 0.86, "Pd 4d": 0.18, "Si 3p": 0.16}}, "ground_state": {"method": "r²SCAN", "program": "our DFT code", "energy_above_hull_meV_per_atom": 40, "magnetic_order": "none"}, "notes_on_the_results": {"notes": ["Within 1.5 eV of the Fermi level the density of states, per eV and atom and averaged over about 0.1 eV, is highest (0.81) at the upper end of that range. Within 1.5 eV of the Fermi level it is lowest (0.22) at −0.50 eV."]}, "run_times": {"this_property": ["Our DFT code, r²SCAN single point with density of states (12 atoms, 7×7×7 k-mesh, 13×13×13 k-mesh for the density of states): 25 s on 16 vCPUs (Intel Xeon)."]}}